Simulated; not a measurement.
{"formula": "ZrRh3", "space_group": "Pm-3m", "property": "surface energy and work function", "of": {"face": "(1 0 0)", "terminations": ["ZrRh, with 2 Rh at 1.96 Å beneath it as cut", "2 Rh, with ZrRh at 1.96 Å beneath it as cut"]}, "method": {"name": "r²SCAN on a slab", "program": "dft", "known_error": "In our r²SCAN tests, work functions were 0.2 eV too low on average and up to 0.7 (37 faces of 16 crystals), and five elements' mean surface energies within 21% of measurement; compounds' are untested."}, "notes": ["The surface stress is rough: in our test on one face of a metal, it went from 0.8 to 1.9 N/m with the mesh and the thickness.", "The cut breaks 25.9 Rh–Rh (2.78 Å) and 25.9 Zr–Rh (2.78 Å) bonds per nm², for the two new faces together.", "The slab's two sides differ, so its energy and stress are their means, and any pair of numbers is in the order of the terminations.", "The slab is bare and stoichiometric. A learned potential (PET-OMat) chose its cut and starting positions, from which r²SCAN relaxed it, with its middle held. A reconstruction may have been missed, and no other thickness was tried."], "values": {"mean_surface_energy_J_per_m2": 2.5, "work_function_eV": [4.5, 4.72], "mean_tensile_surface_stress_averaged_over_directions_N_per_m": 2.2, "outer_atoms_move_out_from_slab_middle_A": [{"Zr": -0.1, "Rh": -0.03}, {"Rh": -0.09}]}, "structure": {"cell": {"a": 3.93}, "sites": [["Zr", "1a", 0, 0, 0], ["Rh", "3c", 0, 0.5, 0.5]], "relaxed_in": "r²SCAN", "starting_structure": "a measured one from the Crystallography Open Database", "slab": {"atoms": 16, "thickness_A": 15.7, "surface_cell": {"a": 3.93, "b": 3.93, "gamma": 90.0}}}, "ground_state": {"method": "r²SCAN", "program": "dft", "energy_above_hull_meV_per_atom": 0, "magnetic_order": "none"}, "run_times": {"this_property": ["The learned potential PET-OMat, first guess at the structure, which DFT may not use (4 atoms): 8 s on 4 vCPUs (AMD EPYC).", "The learned potential PET-OMat, screening and relaxations of candidate slabs, 3 runs (at most 112 atoms): from 29 s (1 face) to 73 s (8 faces) on 16 vCPUs (AMD EPYC), summing to 2.4 min.", "r²SCAN relaxation in a fixed cell, 4 runs (cell with vacuum): from 15 s (28 atoms, 49 k-points, 4 steps) to 67 s (48 atoms, 35 k-points, 5 steps) on 16 vCPUs (AMD EPYC), summing to 2.1 min.", "r²SCAN single point, 3 runs (cell with vacuum): from 19 s (28 atoms, 100 k-points) to 71 s (48 atoms, 70 k-points) on 16 vCPUs (AMD EPYC), summing to 2.3 min.", "r²SCAN single point, 5 runs: from 13 s (4 atoms, 3,332 k-points) to 53 s (16 atoms, 196 k-points, cell with vacuum) on 4 vCPUs (AMD EPYC), summing to 2.8 min.", "Together these used 2.0 vCPU-hours.", "These runs were for 4 cuts of its faces together."]}}